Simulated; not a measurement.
{"formula": "CdV2O6", "space_group": "C2/m", "property": "electric field gradients and quadrupole couplings", "method": {"name": "r²SCAN", "program": "dft", "known_error": "In our tests on 74 crystals, 83 quadrupole couplings of various elements lay typically 10% from the measured ones, and within 25% four times in five, though small ones can be far off."}, "notes": ["The gradients are for atoms at rest. Vzz is the tensor's principal value of largest size. A coupling is the size of eQVzz/h, for the isotope's tabulated quadrupole moment Q (Stone, IAEA, INDC(NDS)-0833, 2021). A site's number counts its element's sites in the structure's order.", "The remaining notes are on the crystal's structure and ground state.", "In our tests on thirteen oxides of pentavalent V, the gap in r²SCAN was from 13% narrower than the measured one to 30% wider, and more often wider."], "caution": "Some of these results are doubtful; see the notes after them.", "structure": {"cell": {"a": 9.403, "b": 3.538, "c": 6.979, "beta": 112.48}, "sites": [["Cd", "2a", 0, 0, 0], ["V", "4i", 0.1863, 0, 0.6398], ["O", "4i", 0.0298, 0, 0.6976], ["O", "4i", 0.3051, 0, 0.4361], ["O", "4i", 0.3338, 0, 0.8706]], "relaxed_in": "r²SCAN", "starting_structure": "a measured one from the Crystallography Open Database"}, "values": {"sites": {"Cd": {"Vzz_1e21_V_per_m2": 5.96, "asymmetry": 0.84}, "V": {"Vzz_1e21_V_per_m2": 4.82, "asymmetry": 0.42, "Vzz_axis": "at 84° to its shortest bond (to O)", "isotope": "51V", "quadrupole_coupling_size_MHz": 6.06, "highest_NQR_line_MHz": 1.27}, "O1": {"Vzz_1e21_V_per_m2": -2.32, "asymmetry": 0.27, "isotope": "17O", "quadrupole_coupling_size_MHz": 1.43, "highest_NQR_line_MHz": 0.424}, "O2": {"Vzz_1e21_V_per_m2": 5.2, "asymmetry": 0.5, "isotope": "17O", "quadrupole_coupling_size_MHz": 3.22, "highest_NQR_line_MHz": 0.925}, "O3": {"Vzz_1e21_V_per_m2": -3.97, "asymmetry": 0.2, "isotope": "17O", "quadrupole_coupling_size_MHz": 2.46, "highest_NQR_line_MHz": 0.731}}}, "ground_state": {"method": "r²SCAN", "program": "dft", "energy_above_hull_meV_per_atom": 0, "magnetic_order": "none"}, "notes_on_the_results": {"notes": ["By Löwdin's projections, V's d orbitals hold 3.20 electrons, and dxy + dx²−y² − (dxz + dyz)/2 − dz² is +0.03, with z along the axis of Vzz. These counts move charge from anions to cations, so they compare only between sites with like neighbours, and to about 0.03 electron. A positive imbalance makes Vzz more positive, but uneven p orbitals, which aren't counted, often outweigh it.", "Where the asymmetry is near 1, Vzz's sign and axis say little."]}, "run_times": {"this_property": ["r²SCAN single point with electric field gradients (9 atoms, 450 k-points): 15 s on 4 vCPUs (AMD EPYC).", "r²SCAN single point (9 atoms, 450 k-points): 19 s on 4 vCPUs (AMD EPYC).", "Together these used 2.3 vCPU-minutes."]}}